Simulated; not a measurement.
{"material": "amorphous SiO₂/largely crystalline HfO₂ with an oxide layer of Po, at 10.9×10¹⁴ cations/cm²", "family": "thinner and thicker dipole layers between amorphous silica and largely crystalline hafnia", "design": {"dopant": "Po", "codopant": null, "share": 50, "cations": 12}, "added_cations_1e14_per_cm2": {"Po": 10.88}, "method": "Learned potentials made this structure. NEP89 quenched the two films, and PET-MAD relaxed them, and then, with every mass set to 25 u, melted the middle of the stack at 5000 K, held it at 3200 K for 4.5 ps, cooled it to 1400 K in 9 ps and then to 100 K, and relaxed it. r²SCAN at 500 eV (PAW, Γ point, dipole correction) then relaxed it for up to 12 steps, towards 0.12 eV/Å. Atoms tagged 0 stayed where the potentials put them, and those tagged 2 moved as one body. The undoped stacks' and crystalline oxides' values were calculated beforehand in the DFT code, with the same PAW files. A threshold shift is the vacuum step of a blank, which is the same stack with a layer of HfO₂, less this stack's. The blank's layer has as many cations as this one. What HSE06 adds to the blank is taken from a blank with eight. No cell was tested for whether bonds still join the silica to the hafnia.", "check_against_measurements": "At this dose the method failed its check. With La, Al and Y, mean shifts from the blank were 0.37 V off, where predicting no shift gives 0.29, though the three came out in the measured order. From the stack with no layer, which wasn't the check's zero, they were 0.20 V off. The measured values were interpolated or scaled from other doses, and the other elements and quantities are unchecked at this one. No measured shift was compared for Po.", "limits": "There is no silicon channel, gate metal or fixed charge, and the layer was put at the interface by hand. The potentials have no explicit long-range electrostatics. PET-MAD's energies favour large dipoles more than r²SCAN's do, so it probably exaggerates differences between layers. The slab's free faces can set its gap. The melt's height is fixed by an assumed volume for each oxide, which the added thickness mostly repeats.", "note": "This is one small glass. Its step scatters from glass to glass by 0.6 to 1.2 V, depending on the layer, so only the mean of many is a prediction. A state's shares are as the DFT code divides it among the atoms, and another division would give other shares.", "zero_of_the_shifts": "The blank only adds HfO₂ to HfO₂, which should shift nothing, yet its vacuum step lies 0.41 ± 0.05 V from that of the stack with no layer, for an unknown cause. So the zero of these shifts is unsure by about that much, and those from the blank were mostly more negative than the measured ones.", "threshold_shift_of_all_cells_V": {"mean": -0.994, "standard_error": 0.062, "cells": 125, "mean_from_the_stack_with_no_layer": -0.578}, "r2SCAN": {"vacuum_step_hafnia_less_silica_eV": -0.983, "slab_gap_eV": 2.069, "highest_filled_state_shares": {"Si": 0.0, "O": 0.52, "Hf": 0.02, "Po": 0.46}, "lowest_empty_state_shares": {"Si": 0.02, "O": 0.52, "Hf": 0.01, "Po": 0.45}, "threshold_shift_V": -0.446, "largest_force_left_eV_per_angstrom": 2.197, "dopants": {"Po": {"effective_coordination_number": 3.92, "oxygen_bond_angstrom": 2.114, "share_of_its_oxygens_on_Si": 0.44, "share_of_its_oxygens_on_Hf": 0.28}}, "Si_O_Si_bridges": 39, "oxygens_on_one_Si": 19, "O_O_bonds": 1}, "structure_from_the_learned_potentials": {"cell_angstrom": [10.5, 10.5, 31.0], "elements": "Si Si O O O Si O Si Si O O Si O O Si O O O O O O Si O O Si Si Si Si O O O Si O O O O Si O Si O O O O O Si O O O Si O O Si O Si O O Si O O O Si O Si O O O O O Si O Si O O O O Hf O Hf O Hf O O Hf O Hf Hf O O Hf O O O Hf O Hf O Hf O O O Hf O Hf O Hf Hf O Hf O O O O O O O O O O O O Hf O O O O Hf Hf O O Hf O O O Hf Hf Hf O Hf O O Hf O O O O Po O O O O O Po O O Po Po Po O O O O O Po Po O O O O O O O Po O O O Po Po Po O Po", "tags": "011011000100011110110110101111011001110111111100100100111010000011000100212111112222122221121212211111221112212111212121221212121222212221112211111111111111111111111111111111111111", "positions_angstrom": [[5.265, 9.789, 6.159], [7.504, 5.789, 9.178], [7.668, 6.693, 17.092], [4.364, 3.748, 6.564], [8.478, 5.064, 10.29], [1.322, 4.866, 14.452], [2.082, 4.79, 7.214], [4.171, 7.804, 8.172], [0.012, 1.104, 6.886], [0.805, 1.255, 12.236], [4.382, 6.175, 7.892], [0.307, 8.926, 5.894], [2.952, 1.602, 7.369], [4.055, 9.619, 20.241], [9.276, 9.265, 10.916], [9.236, 0.23, 10.271], [6.929, 4.916, 12.82], [5.263, 8.869, 7.537], [9.831, 2.775, 10.606], [0.564, 7.391, 19.604], [6.665, 4.502, 8.685], [3.8, 7.034, 11.116], [1.812, 2.956, 9.04], [0.81, 10.486, 5.998], [9.976, 2.758, 17.472], [8.231, 9.89, 6.131], [1.821, 5.016, 11.615], [5.447, 4.521, 12.254], [4.234, 2.048, 15.435], [3.285, 1.61, 12.926], [0.596, 0.721, 8.384], [7.441, 6.026, 18.578], [6.591, 3.812, 15.745], [3.448, 6.298, 5.523], [4.139, 8.991, 5.233], [7.845, 8.97, 11.656], [2.189, 1.818, 11.671], [7.433, 2.137, 10.015], [2.056, 1.378, 8.702], [3.726, 8.206, 12.274], [9.412, 8.188, 9.706], [0.263, 5.145, 11.249], [6.774, 6.82, 10.199], [2.262, 3.53, 14.699], [9.893, 4.311, 10.205], [3.006, 2.705, 18.259], [1.498, 8.148, 5.103], [10.365, 4.466, 8.691], [8.723, 1.638, 10.874], [6.758, 9.815, 5.473], [2.825, 8.132, 7.314], [6.253, 3.156, 9.563], [8.307, 6.558, 7.984], [2.994, 7.885, 5.706], [4.173, 7.918, 9.782], [2.596, 1.012, 10.248], [3.552, 2.728, 14.103], [8.932, 0.849, 6.523], [2.011, 5.569, 13.128], [9.318, 9.075, 5.205], [3.603, 5.219, 6.784], [0.397, 2.699, 6.776], [4.455, 2.186, 7.171], [5.073, 0.924, 6.334], [2.487, 6.182, 10.696], [10.374, 1.413, 16.675], [5.297, 2.321, 8.57], [10.45, 8.149, 7.313], [1.056, 3.74, 7.884], [4.732, 5.867, 11.732], [9.045, 8.014, 8.142], [8.076, 9.159, 7.564], [2.174, 5.681, 25.837], [8.183, 0.105, 14.768], [9.17, 5.681, 25.834], [2.513, 8.186, 19.772], [2.239, 7.136, 21.623], [3.927, 5.801, 21.727], [3.947, 4.254, 20.28], [7.317, 0.492, 21.798], [9.163, 2.872, 25.893], [2.169, 0.43, 25.843], [0.421, 1.722, 25.471], [0.425, 0.469, 23.887], [9.29, 3.607, 20.248], [9.176, 9.56, 24.374], [9.175, 0.432, 25.845], [0.42, 3.195, 24.085], [3.922, 6.971, 25.469], [8.531, 2.667, 18.25], [5.582, 4.502, 22.269], [5.671, 8.121, 25.896], [7.572, 6.004, 21.828], [5.667, 0.43, 25.829], [7.56, 0.904, 18.664], [7.43, 0.464, 23.887], [2.173, 4.308, 24.366], [9.195, 4.532, 22.185], [2.219, 4.547, 22.17], [2.684, 1.721, 21.017], [5.747, 3.3, 20.607], [5.714, 9.691, 22.263], [9.167, 4.306, 24.367], [7.408, 5.717, 23.887], [0.436, 6.177, 21.785], [3.881, 0.397, 21.791], [3.547, 6.386, 17.474], [5.665, 4.31, 24.37], [2.174, 2.873, 25.894], [1.281, 6.056, 15.528], [2.172, 8.123, 25.895], [0.517, 4.872, 20.293], [2.117, 9.932, 22.285], [8.918, 5.378, 18.864], [7.426, 8.441, 24.084], [7.785, 2.024, 20.586], [5.667, 5.679, 25.848], [9.172, 10.179, 22.15], [3.91, 0.462, 23.882], [8.343, 9.792, 17.528], [5.672, 9.552, 24.366], [5.664, 2.871, 25.894], [10.123, 7.933, 17.045], [3.923, 8.437, 24.076], [9.087, 7.334, 14.176], [3.917, 1.721, 25.463], [2.015, 3.382, 20.228], [3.919, 3.185, 24.068], [0.448, 3.126, 18.704], [7.421, 6.97, 25.471], [0.425, 8.441, 24.074], [0.426, 5.718, 23.882], [7.414, 3.191, 24.075], [0.444, 0.386, 21.45], [0.425, 6.974, 25.465], [2.173, 9.559, 24.368], [3.926, 5.714, 23.885], [5.708, 8.375, 20.571], [5.519, 1.723, 21.827], [6.929, 10.018, 20.042], [7.417, 1.724, 25.465], [9.177, 8.121, 25.897], [7.36, 4.496, 20.456], [6.161, 4.997, 18.349], [2.295, 3.472, 11.528], [4.993, 4.661, 16.69], [0.185, 2.33, 21.136], [10.356, 4.343, 13.953], [5.433, 9.956, 14.372], [5.676, 8.81, 17.096], [1.288, 9.926, 19.806], [8.547, 4.657, 15.048], [8.465, 2.654, 14.759], [5.512, 3.546, 10.954], [0.098, 9.974, 17.938], [3.941, 8.102, 16.24], [5.522, 9.328, 12.481], [6.383, 1.091, 16.806], [9.886, 4.104, 16.542], [7.129, 7.083, 19.772], [8.462, 1.405, 12.46], [10.449, 8.905, 11.972], [7.848, 6.795, 12.08], [9.998, 1.166, 14.003], [6.3, 7.596, 13.19], [2.874, 9.004, 17.763], [4.629, 3.789, 13.468], [9.186, 7.12, 21.851], [9.513, 0.391, 19.405], [5.794, 7.047, 22.069], [5.169, 6.363, 15.643], [0.456, 8.004, 13.813], [0.352, 9.773, 14.743], [2.49, 6.474, 18.412], [4.25, 7.08, 20.079], [6.63, 1.508, 14.818], [0.287, 6.209, 17.916], [4.171, 1.236, 17.626], [5.59, 1.861, 19.021], [7.583, 8.542, 16.097]]}, "structure_after_r2SCAN": {"cell_angstrom": [10.5, 10.5, 31.0], "elements": "Si Si O O O Si O Si Si O O Si O O Si O O O O O O Si O O Si Si Si Si O O O Si O O O O Si O Si O O O O O Si O O O Si O O Si O Si O O Si O O O Si O Si O O O O O Si O Si O O O O Hf O Hf O Hf O O Hf O Hf Hf O O Hf O O O Hf O Hf O Hf O O O Hf O Hf O Hf Hf O Hf O O O O O O O O O O O O Hf O O O O Hf Hf O O Hf O O O Hf Hf Hf O Hf O O Hf O O O O Po O O O O O Po O O Po Po Po O O O O O Po Po O O O O O O O Po O O O Po Po Po O Po", "tags": "011011000100011110110110101111011001110111111100100100111010000011000100212111112222122221121212211111221112212111212121221212121222212221112211111111111111111111111111111111111111", "positions_angstrom": [[5.265, 9.789, 6.159], [7.483, 5.805, 9.177], [7.712, 6.765, 17.286], [4.364, 3.748, 6.564], [8.454, 5.063, 10.278], [1.321, 4.706, 14.4], [2.082, 4.79, 7.214], [4.171, 7.804, 8.172], [0.012, 1.104, 6.886], [0.828, 1.249, 12.274], [4.382, 6.175, 7.892], [0.307, 8.926, 5.894], [2.952, 1.602, 7.369], [3.911, 9.83, 20.32], [9.287, 9.226, 11.01], [9.31, 0.211, 10.412], [6.917, 4.981, 12.738], [5.263, 8.869, 7.537], [9.86, 2.772, 10.555], [0.237, 8.007, 19.027], [6.665, 4.502, 8.685], [3.723, 7.044, 11.09], [1.831, 2.958, 9.022], [0.81, 10.486, 5.998], [9.866, 2.791, 17.581], [8.231, 9.89, 6.131], [1.757, 5.029, 11.617], [5.454, 4.568, 12.149], [4.339, 1.914, 15.054], [3.403, 1.595, 12.652], [0.596, 0.721, 8.384], [7.342, 6.028, 18.801], [6.536, 4.035, 15.719], [3.448, 6.298, 5.523], [4.139, 8.991, 5.233], [7.788, 9.004, 11.656], [2.146, 1.814, 11.595], [7.481, 2.103, 9.936], [2.056, 1.378, 8.702], [3.655, 8.197, 12.257], [9.39, 8.218, 9.714], [0.2, 5.169, 11.258], [6.758, 6.858, 10.151], [2.268, 3.355, 14.502], [9.868, 4.318, 10.196], [2.703, 3.01, 18.562], [1.498, 8.148, 5.103], [10.365, 4.466, 8.691], [8.746, 1.652, 10.878], [6.758, 9.815, 5.473], [2.825, 8.132, 7.314], [6.3, 3.137, 9.532], [8.307, 6.558, 7.984], [2.994, 7.885, 5.706], [4.116, 7.94, 9.77], [2.588, 0.972, 10.2], [3.619, 2.676, 13.872], [8.932, 0.849, 6.523], [1.952, 5.563, 13.129], [9.318, 9.075, 5.205], [3.603, 5.219, 6.784], [0.397, 2.699, 6.776], [4.455, 2.186, 7.171], [5.073, 0.924, 6.334], [2.429, 6.166, 10.668], [10.304, 1.451, 16.814], [5.297, 2.321, 8.57], [10.45, 8.149, 7.313], [1.056, 3.74, 7.884], [4.71, 5.879, 11.596], [9.045, 8.014, 8.142], [8.076, 9.159, 7.564], [2.116, 5.956, 25.904], [8.233, 0.101, 14.689], [9.112, 5.956, 25.901], [2.371, 8.488, 19.798], [1.973, 7.35, 21.494], [3.818, 6.046, 21.767], [3.86, 4.456, 20.456], [7.269, 0.75, 21.833], [9.105, 3.146, 25.96], [2.111, 0.705, 25.91], [0.363, 1.997, 25.538], [0.367, 0.744, 23.955], [9.192, 3.809, 20.256], [9.118, 9.834, 24.441], [9.117, 0.707, 25.912], [0.362, 3.47, 24.152], [3.864, 7.245, 25.537], [8.357, 2.792, 18.214], [5.62, 4.796, 22.312], [5.613, 8.395, 25.964], [7.444, 6.277, 21.886], [5.609, 0.705, 25.897], [7.435, 1.0, 18.595], [7.372, 0.738, 23.954], [2.115, 4.583, 24.433], [9.067, 4.795, 22.198], [2.104, 4.857, 22.301], [2.451, 1.928, 21.29], [5.675, 3.526, 20.656], [5.648, 9.943, 22.32], [9.109, 4.581, 24.435], [7.35, 5.992, 23.954], [0.297, 6.296, 21.929], [3.797, 0.628, 21.866], [3.423, 6.684, 17.485], [5.607, 4.585, 24.437], [2.116, 3.147, 25.961], [1.339, 5.745, 15.625], [2.114, 8.398, 25.962], [0.474, 5.206, 20.285], [2.082, 10.099, 22.384], [8.917, 5.495, 18.873], [7.368, 8.716, 24.152], [7.7, 2.346, 20.714], [5.609, 5.953, 25.915], [9.127, 10.473, 22.231], [3.852, 0.736, 23.949], [8.192, 9.65, 17.73], [5.615, 9.827, 24.433], [5.606, 3.146, 25.961], [10.264, 7.838, 16.245], [3.865, 8.712, 24.144], [8.757, 7.225, 14.173], [3.859, 1.996, 25.53], [1.864, 3.593, 20.343], [3.861, 3.46, 24.136], [0.223, 3.242, 18.863], [7.363, 7.245, 25.538], [0.367, 8.716, 24.142], [0.368, 5.993, 23.95], [7.356, 3.466, 24.142], [0.46, 0.708, 21.64], [0.367, 7.249, 25.532], [2.116, 9.833, 24.435], [3.868, 5.989, 23.953], [5.596, 8.623, 20.595], [5.415, 1.96, 21.854], [6.806, 10.272, 20.117], [7.359, 1.999, 25.533], [9.119, 8.395, 25.964], [7.228, 4.857, 20.336], [5.972, 5.159, 18.318], [2.221, 3.485, 11.469], [4.96, 4.887, 16.572], [0.046, 2.633, 21.279], [10.322, 4.24, 13.953], [5.437, 9.902, 14.282], [5.544, 9.099, 17.468], [1.1, 10.178, 19.979], [8.563, 4.65, 15.118], [8.395, 2.654, 14.907], [5.559, 3.523, 10.916], [-0.13, 9.959, 18.201], [3.834, 8.508, 16.445], [5.453, 9.303, 12.42], [6.468, 1.169, 16.696], [9.869, 4.142, 16.616], [7.024, 7.281, 19.844], [8.422, 1.599, 12.461], [10.308, 8.683, 12.162], [7.802, 6.835, 12.069], [9.916, 1.236, 14.063], [6.202, 7.555, 13.088], [2.638, 9.266, 17.865], [4.603, 3.87, 13.327], [9.103, 7.346, 21.866], [9.331, 0.644, 19.418], [5.675, 7.328, 22.128], [5.393, 7.048, 15.907], [0.166, 7.998, 14.252], [0.352, 9.936, 14.738], [2.337, 6.674, 18.411], [4.106, 7.319, 20.139], [6.604, 1.435, 14.767], [0.211, 6.359, 17.629], [4.16, 2.088, 17.577], [5.635, 2.164, 19.046], [7.191, 8.453, 16.299]]}, "run_times": ["melt and quench of 2 cells with the learned potential PET-MAD, 64 runs (180 atoms): 2,282 to 5,614 s each on 4 vCPUs (AMD EPYC, Intel Xeon).", "r²SCAN relaxation, 125 runs (180 atoms): 620 to 2,383 s each on 16 vCPUs (AMD EPYC, Intel Xeon).", "HSE06 single point, 4 runs (180 atoms): 995 to 1,113 s each on 16 vCPUs (AMD EPYC)."]}